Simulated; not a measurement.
{"guest": "Zr", "face": "Al₃Ti(110)", "about": "Zr in place of Al, from the face inwards. That bears on whether it gathers at the face of a growing film of Al3Ti, or is buried in it. The face was cut from the crystal with a = 3.83, c = 8.61 Å, with Al outermost.", "method": "Plane-wave PAW DFT in VASP 6.6.1, with its usual datasets at 450 eV. rev-vdW-DF2 made the structures, from the proposals of the learned potential PET-MAD. RPBE, BEEF-vdW and r²SCAN+rVV10 are single points on those, with all lengths scaled to each one's own lattice. The face is an ideal one, in a small cell with no other defect, and energies are electronic unless they say otherwise. The slab is Al42Ti12, 10.8 Å thick with its lowest 18 atoms held, in a cell of 0.70 nm² by 24.3 Å. Its k-mesh is 3×3 for structures and 4×4 shifted for energies, which are extrapolated from a Gaussian smearing of 0.2 eV, and have a dipole correction. The slab's runs have no spin, and each state was tested for a magnet from one start in rev-vdW-DF2. Against rev-vdW-DF2's, lengths are +1.0% in RPBE, +0.1% in BEEF-vdW, -0.4% in r²SCAN+rVV10. The guest is counted from solid Zr, and the atom that it replaces from solid Al, which needn't be in equilibrium with this compound.", "search": "One Al atom was replaced in each of 4 of its planes, which belong to 2 unlike sublattices. Energies are compared within each. At each site, PET-MAD relaxed 32 starts up to 1.5 Å off the site, and DFT the lowest one or two that stayed within 2.4 Å of it and left the other atoms on theirs. Any structure in which whole planes of the film had slid was set aside, even if lower, since these values are for the unfaulted film. The guest may be lower between the atoms, on top of the face, or where a neighbour has filled the site, none of which is sought here, and nor is any barrier.", "known_errors": ["Our check against measurements, mostly quoted ones, had only lone atoms in pure metals, with no halogen and only two on a lattice site. It added the interstitials' zero-point energies. For the deepest H's energy against the enthalpy of solution in the bulk, in 14 cases (H), rev-vdW-DF2 was off by a mean 0.11 eV (24% of their mean size), and by 21% in the changes between them, which met our mark. The first figure is 42% in RPBE, 52% in BEEF-vdW and 23% in r²SCAN+rVV10. For the face's state against the deepest, beside the enthalpy of segregation, in 15 cases (C, S, Si and H), rev-vdW-DF2 was off by a mean 0.29 eV (23% of their mean size), and by 56% in the changes between them, which missed our mark. The first figure is 25% in RPBE, 25% in BEEF-vdW and 30% in r²SCAN+rVV10. Those on a lattice site were off by 0.70 eV (50%) and 0.75 eV (79%), against measurements that we had marked beforehand as weak.", "In random samples, the differences between a case's states and tops moved by a mean 0.01 eV (1% of their mean size) and at most 0.10 eV, in 174 cases, with two more k-points each way in rev-vdW-DF2. Lone atoms' formation energies then moved by a mean 0.01 eV (1% of their mean size) and at most 0.14 eV, in 171 cases. The Bader charges' grid wasn't tested.", "Our DFT code, a second code with its own datasets, differed on the energies between states and tops by a mean 0.02 eV (1% of their mean size) and at most 0.14 eV, in 122 cases, and in r²SCAN+rVV10 by a mean 0.02 eV (1% of their mean size) and at most 0.15 eV, in 122 cases. It didn't repeat the formation energies.", "On lattice sites, a larger slab moved those differences in rev-vdW-DF2 by a mean 0.11 eV (13% of their mean size) and at most 0.53 eV, in 18 cases, and the formation energies by a mean 0.09 eV (5% of their mean size) and at most 0.59 eV, in 20 cases.", "Between the atoms, a larger slab moved those differences in rev-vdW-DF2 by a mean 0.08 eV (4% of their mean size) and at most 0.37 eV, in 9 cases, and the formation energies by a mean 0.05 eV (4% of their mean size) and at most 0.20 eV, in 9 cases.", "With three times the starts, on the same potential, 1 of 119 states and 1 of 15 tops were new or over 0.05 eV lower."], "sites": [{"site_under_the_outermost_atoms_Å": 0.0, "sublattice": "A", "the_guest_lies": "in the site", "formation_energy_eV": {"rev-vdW-DF2": 1.09, "RPBE": 0.96, "BEEF-vdW": 1.02, "r²SCAN+rVV10": 1.1, "range": "0.14 eV, 13% of their mean size", "signs": "agree"}, "energy_over_that_at_5.4_Å_eV": {"rev-vdW-DF2": -0.11, "RPBE": -0.22, "BEEF-vdW": -0.23, "r²SCAN+rVV10": -0.26, "range": "0.15 eV, 73% of their mean size", "signs": "agree"}, "in_rev-vdW-DF2": {"move_off_the_site_Å": 0.3, "height_over_the_clean_face's_outermost_atoms_Å": 0.3, "nearest_neighbours_Å": {"Al": [2.81, 2.81, 2.85, 2.9, 2.91], "Ti": [2.96, 2.97]}, "bader_charge_e": 0.53, "largest_move_of_a_film_atom_Å": 0.1, "it_and_its_neighbours_Å": "Zr 0.00 0.00 0.30; Al -2.46 -1.34 0.02; Al 2.47 1.32 0.03; Al 0.01 -0.01 -2.55; Al -2.20 1.23 -1.14; Al 2.21 -1.24 -1.13; Ti 0.20 2.51 -1.25; Ti -0.18 -2.53 -1.24"}}, {"site_under_the_outermost_atoms_Å": 1.1, "sublattice": "B", "the_guest_lies": "in the site", "formation_energy_eV": {"rev-vdW-DF2": 0.44, "RPBE": 0.44, "BEEF-vdW": 0.48, "r²SCAN+rVV10": 0.52, "range": "0.08 eV, 17% of their mean size", "signs": "agree"}, "energy_over_that_at_4.0_Å_eV": {"rev-vdW-DF2": 0.02, "RPBE": 0.0, "BEEF-vdW": 0.0, "r²SCAN+rVV10": 0.0, "range": "0.02 eV, of values near zero", "signs": "too near zero to tell"}, "in_rev-vdW-DF2": {"move_off_the_site_Å": 0.1, "height_over_the_clean_face's_outermost_atoms_Å": -1.21, "nearest_neighbours_Å": {"Ti": [2.75, 2.75, 2.9], "Al": [2.87, 2.87, 2.87, 2.87, 2.94, 2.94, 2.94, 2.94]}, "bader_charge_e": 0.49, "largest_move_of_a_film_atom_Å": 0.1, "it_and_its_neighbours_Å": "Zr 0.00 0.00 -1.21; Ti -2.43 -1.29 -1.22; Ti 2.43 1.29 -1.22; Al -0.21 -2.56 0.07; Al -2.23 1.27 0.07; Al 2.23 -1.27 0.07; Al 0.21 2.56 0.07; Ti 0.00 0.00 -4.10; Al -2.23 1.27 -2.64; Al -0.20 -2.56 -2.64; Al 0.20 2.56 -2.64; Al 2.23 -1.27 -2.64"}}, {"site_under_the_outermost_atoms_Å": 4.0, "sublattice": "B", "the_guest_lies": "in the site", "formation_energy_eV": {"rev-vdW-DF2": 0.42, "RPBE": 0.44, "BEEF-vdW": 0.48, "r²SCAN+rVV10": 0.53, "range": "0.11 eV, 24% of their mean size", "signs": "agree"}, "in_rev-vdW-DF2": {"move_off_the_site_Å": 0.05, "height_over_the_clean_face's_outermost_atoms_Å": -3.91, "nearest_neighbours_Å": {"Ti": [2.8, 2.8, 2.82, 2.9], "Al": [2.89, 2.89, 2.89, 2.89, 2.93, 2.93, 2.93, 2.93]}, "bader_charge_e": 0.43, "largest_move_of_a_film_atom_Å": 0.24, "it_and_its_neighbours_Å": "Zr 0.00 0.00 -3.91; Ti -2.48 -1.31 -4.00; Ti 2.48 1.31 -4.00; Ti 0.00 0.00 -6.74; Al -2.22 1.26 -2.55; Al 0.21 2.54 -2.55; Al -0.21 -2.54 -2.56; Al 2.22 -1.26 -2.55; Ti 0.00 0.00 -1.01; Al -2.22 1.26 -5.35; Al 0.20 2.54 -5.35; Al -0.20 -2.54 -5.35; Al 2.22 -1.26 -5.35"}}, {"site_under_the_outermost_atoms_Å": 5.4, "sublattice": "A", "the_guest_lies": "in the site", "formation_energy_eV": {"rev-vdW-DF2": 1.2, "RPBE": 1.17, "BEEF-vdW": 1.25, "r²SCAN+rVV10": 1.36, "range": "0.19 eV, 15% of their mean size", "signs": "agree"}, "in_rev-vdW-DF2": {"move_off_the_site_Å": 0.12, "height_over_the_clean_face's_outermost_atoms_Å": -5.24, "nearest_neighbours_Å": {"Al": [2.79, 2.8, 2.8, 2.84, 2.92, 2.92, 2.95, 2.95], "Ti": [2.86, 2.86, 2.91, 2.92]}, "bader_charge_e": 0.48, "largest_move_of_a_film_atom_Å": 0.2, "it_and_its_neighbours_Å": "Zr 0.00 0.00 -5.24; Al 0.00 0.00 -2.45; Al -2.47 -1.31 -5.35; Al 2.47 1.31 -5.35; Al 0.00 0.00 -8.08; Ti -0.19 -2.55 -3.96; Ti 0.19 2.55 -3.96; Ti -2.21 1.27 -6.65; Ti 2.22 -1.27 -6.65; Al -2.24 1.32 -3.91; Al 2.24 -1.32 -3.91; Al -0.18 -2.55 -6.71; Al 0.19 2.55 -6.71"}}], "run_times": ["rev-vdW-DF2 single points on a crystal at several volumes in VASP, 3 runs (1 to 4 atoms): 289 to 546 s each on 16 vCPUs (AMD EPYC, Intel Xeon).", "RPBE single points on a crystal at several volumes in VASP, 3 runs (1 to 4 atoms): 19 to 60 s each on 16 vCPUs (AMD EPYC, Intel Xeon).", "BEEF-vdW single points on a crystal at several volumes in VASP, 3 runs (1 to 4 atoms): 347 to 553 s each on 16 vCPUs (AMD EPYC, Intel Xeon).", "r²SCAN+rVV10 single points on a crystal at several volumes in VASP, 3 runs (1 to 4 atoms): 100 to 272 s each on 16 vCPUs (AMD EPYC).", "a search with the learned potential PET-MAD, 5 runs (54 atoms): 29 to 68 s each on 16 vCPUs (AMD EPYC).", "rev-vdW-DF2 relaxation of a slab in VASP, with the learned potential PET-MAD choosing the steps, 6 runs (54 atoms): 480 to 776 s each on 16 vCPUs (AMD EPYC, Intel Xeon).", "rev-vdW-DF2 single point on a slab in VASP, with Bader's charges by critic2, 5 runs (54 atoms): 595 to 1,373 s each on 16 vCPUs (AMD EPYC).", "RPBE, BEEF-vdW and r²SCAN+rVV10 single points on a slab in VASP, 5 runs (54 atoms): 1,728 to 2,993 s each on 16 vCPUs (AMD EPYC, Intel Xeon).", "rev-vdW-DF2 test for spin in VASP, 5 runs (54 atoms): 953 to 3,279 s each on 16 vCPUs (AMD EPYC, Intel Xeon)."]}